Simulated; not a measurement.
{"material": "amorphous B₆₀H₃₄Si₆ at 1.976 g/cm³", "nominal_atomic_percent": {"B": 60.0, "H": 34.0, "Si": 6.0}, "how_its_cells_were_made": "Learned potentials (NEPs) cooled 6 melts of about 131 atoms (starting temperature 2000 to 2400 K) at 4.4 to 5.2 K/ps, at the stated density. Of several coolings of each, the amorphous one of lowest energy was annealed by the learned potential PET-MAD. The amorphous ones were 6 from NEP89. VASP, in r²SCAN+rVV10 without spin, then relaxed each glass's atoms at 0 K. Springs hindered gas molecules from forming while it was hot. The density is an input. So fast a quench leaves far more dangling bonds than a real film has, and the composition may really crystallise or unmix.", "cell": "Number 5 of 6. One cell's values scatter about the glass's.", "atoms_in_the_cell": {"B": 78, "H": 44, "Si": 7}, "structure": {"method": "A learned potential's quench, last relaxed in r²SCAN+rVV10 by our DFT code.", "cubic_cell_side_angstrom": 9.694, "positions_angstrom": {"B": [[8.77, 5.72, 8.84], [1.05, 1.15, 3.95], [6.84, 8.43, 2.11], [4.48, 0.82, 6.73], [5.82, 3.38, 7.37], [7.78, 2.5, 3.11], [6.96, 1.34, 9.59], [3.61, 0.95, 8.14], [6.52, 5.55, 1.56], [6.4, 0.78, 6.73], [5.9, 5.66, 4.83], [0.67, 6.91, 5.21], [4.25, 6.55, 4.73], [9.67, 4.16, 4.61], [8.51, 2.86, 4.62], [6.72, 2.93, 8.97], [2.55, 3.25, 2.59], [1.73, 2.2, 1.44], [4.19, 0.72, 9.69], [9.61, 6.88, 0.28], [5.38, 2.1, 6.16], [1.93, 7.48, 7.85], [5.03, 8.57, 2.51], [1.5, 7.95, 6.29], [1.43, 4.19, 3.51], [5.65, 6.31, 8.21], [8.04, 7.24, 9.5], [9.69, 5.37, 5.85], [3.78, 4.55, 2.51], [8.21, 7.55, 6.82], [7.33, 6.75, 8.04], [3.5, 7.5, 3.04], [7.53, 6.91, 2.66], [7.21, 6.69, 4.38], [0.62, 1.04, 2.22], [4.48, 4.88, 4.13], [3.89, 2.35, 9.16], [4.6, 5.46, 1.24], [7.57, 1.58, 7.99], [8.2, 4.17, 3.49], [6.95, 5.3, 3.37], [4.65, 8.18, 4.14], [0.17, 5.11, 7.55], [3.13, 5.74, 3.59], [6.82, 0.05, 8.37], [5.51, 6.59, 0.38], [2.0, 2.63, 4.21], [5.0, 9.59, 8.17], [5.05, 3.49, 8.82], [2.29, 1.51, 2.87], [5.39, 1.95, 0.43], [9.17, 8.51, 9.44], [3.1, 6.15, 1.99], [5.51, 4.55, 2.61], [6.45, 8.25, 3.76], [4.89, 4.86, 7.66], [8.63, 6.75, 5.39], [4.12, 2.5, 7.39], [5.78, 0.04, 0.01], [0.99, 6.17, 8.75], [8.72, 3.53, 1.84], [5.66, 8.3, 0.91], [6.96, 2.43, 6.66], [0.13, 2.41, 1.03], [4.58, 5.2, 9.26], [5.79, 7.41, 5.09], [1.43, 6.13, 6.69], [1.07, 3.81, 1.71], [1.11, 7.87, 9.28], [8.34, 5.74, 6.94], [4.16, 7.37, 1.28], [0.34, 2.26, 5.0], [9.0, 1.31, 3.68], [9.41, 8.23, 5.8], [6.96, 7.16, 1.01], [9.69, 4.75, 2.87], [8.66, 1.75, 1.93], [7.84, 8.43, 8.25]], "H": [[0.66, 9.61, 1.84], [9.68, 2.27, 9.55], [1.79, 5.44, 9.22], [2.14, 1.76, 0.46], [4.66, 9.69, 2.48], [3.42, 7.79, 0.46], [3.43, 0.22, 0.75], [1.26, 2.28, 7.9], [8.76, 1.57, 7.94], [4.73, 1.85, 3.35], [1.2, 6.92, 4.17], [5.25, 2.42, 5.03], [2.53, 0.41, 8.13], [6.9, 0.09, 5.92], [2.78, 2.69, 5.09], [7.75, 2.91, 5.72], [6.96, 9.22, 4.22], [8.46, 0.33, 4.01], [2.04, 5.27, 4.12], [3.45, 5.51, 9.04], [7.84, 1.24, 0.94], [2.55, 8.22, 3.09], [3.1, 7.54, 8.03], [3.03, 3.05, 9.53], [7.59, 9.35, 2.01], [1.35, 0.09, 4.44], [9.11, 9.23, 5.26], [0.61, 7.83, 2.7], [1.85, 8.36, 0.37], [2.41, 5.5, 6.52], [9.09, 9.45, 0.44], [3.12, 0.68, 2.83], [4.15, 9.13, 4.66], [5.92, 7.89, 6.16], [0.43, 3.97, 7.77], [3.23, 3.12, 6.93], [4.19, 3.99, 4.85], [6.69, 1.96, 3.27], [2.07, 6.17, 1.44], [4.94, 7.06, 7.63], [4.68, 8.48, 7.98], [1.32, 4.57, 0.84], [3.67, 6.61, 5.76], [4.02, 4.94, 6.87]], "Si": [[2.71, 0.0, 6.07], [9.49, 6.69, 2.25], [6.53, 5.11, 6.6], [7.73, 4.38, 0.33], [0.28, 9.04, 7.66], [5.4, 2.63, 2.31], [0.97, 1.42, 6.74]]}}, "density": {"method": "It's an input.", "g_per_cm3": 1.98}, "pressure": {"method": "The static pressure at that density, in r²SCAN+rVV10 by our DFT code.", "known_error": "It was within 1.5 GPa of VASP's in 19 films. It depends on the quench, and isn't a prediction of a deposited film's stress.", "gpa": 8.2}, "thermal_conductivity": {"method": "Calculated by the harmonic theory of Allen and Feldman, in r²SCAN+rVV10 without spin, by our plane-wave PAW DFT code. That relaxed the cell's atoms again at its volume, to 0.003 eV/Å, and found its force constants by perturbation theory, at 500 eV and the k-point (¼, ¼, ¼). They were interpolated to 4×4×4 wavevectors, with the long-ranged forces of the Born charges. A mode's diffusivity sums its couplings to the others by the heat flux, and we gave that sum's delta function a Gaussian's standard deviation of 2 meV, which is four spacings of the lower half of the modes. The modes have Bose–Einstein statistics, and the structure is frozen at every temperature. Anharmonicity, the long free paths of sound waves, any electrons' heat and a film's interfaces are left out.", "known_error": "It failed its check, and can read far too low. For 17 films of silicon nitride, silicon and carbon at room temperature, it gave a median 0.7 of the measured value, and 0.4 to 1.0 for eight in ten. It told them apart no better than one constant does. Hydrogenated silicon came out at a third of the measured value, and a bulk diamond-like carbon at under a tenth. Three carbon films read 0.8 to 1.5 at room temperature, and 0.4 to 0.9 at 100 K.", "cautions": ["Some of these results are doubtful; see the notes after them."], "at_300_k_w_per_m_k": 0.751, "along_x_y_and_z_at_300_k_w_per_m_k": [0.732, 0.729, 0.791], "by_temperature_w_per_m_k": {"100 K": 0.3, "150 K": 0.443, "200 K": 0.563, "250 K": 0.666, "300 K": 0.751, "400 K": 0.875, "500 K": 0.955, "600 K": 1.01}, "notes_on_the_results": {"cautions": ["In this cell, halving or doubling the Gaussian changes the value at 100 K by 21%."]}}, "dielectric_response": {"method": "Perturbation theory in r²SCAN+rVV10 by our DFT code, on a shifted 2×2×2 mesh, with the ions' part from the harmonic modes at Γ. One soft mode can dominate that part in a cell.", "known_error": "These weren't checked against measurements, and defect levels in a quenched cell's gap can inflate them. In 16 cells the electronic constant was a median 7% above that of a method in VASP, and the static one 11%.", "electronic_dielectric_constant": 7.86, "static_dielectric_constant": 9.68, "mean_born_charges_e": {"B": 0.02, "H": -0.3, "Si": 1.7}}, "run_times": ["r²SCAN+rVV10 relaxation, perturbation theory with a field and Allen–Feldman sums in our DFT code (129 atoms): 388 s on 16 vCPUs (AMD EPYC)."]}